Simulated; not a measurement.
{"film": "amorphous In–Ga–Zn oxide (In:Ga:Zn = 2:3:1)", "defect": "one added H", "series": "Added H atoms in amorphous In–Ga–Zn oxide (In:Ga:Zn = 2:3:1), from site to site", "method": "Plane-wave PAW DFT in our DFT code, at the one k-point (¼, ¼, ¼) and at the film's own fixed lattice. r²SCAN found the structures, with the middle of a smooth cutoff at 330 eV in the searches and then at 540 eV. HSE06, DD-PBE0 and HISS are single points at those structures, at 510 eV. DD-PBE0 has 1/ε∞ = 0.282 of exact exchange, by the film's calculated ε∞, and HISS is a double range-separated hybrid. An even number of electrons was relaxed without spin, and then tested for a lower magnetic state in r²SCAN, but in the hybrids only at saddles with a narrow gap. \"HSE06, relaxed\" is no single point, but has each structure converged again in HSE06. At each charge DFT relaxed starting structures about the site, and for a full shell that stayed there a learned potential proposed more. The lowest form at the site was taken, which needn't be the lowest in the cell. Where hops were searched, it then settled, step by step, into any lower minimum that it reaches with its electrons kept, either over less than 0.2 eV or, if that minimum is no hop away, by a way no higher than its lowest hop. Values are for the settled form unless they say otherwise. H was searched throughout one sphere, of radius 3.5 Å about an O, so its forms lie at different places. At +1 it's a hydroxyl. At −1 it was searched as H⁻ on metal, and separately as a hydroxyl beside two electrons that metals trap within 4.2 Å of the H, and a level takes the lower of those in each method unless it says otherwise. That second search mostly began by drawing two metals together as the O between them made way. It had no learned potential, hops or settling, so how fast its form arises is unknown, and charge 0 wasn't started from it. A hop moves an O or H by over 1.5 Å to another site, or changes what an H is bonded to. It keeps any trapped electrons at every minimum and saddle on its way, and in r²SCAN has a barrier back of at least 0.15 eV. Its barrier is r²SCAN's highest saddle over the start, with no zero-point energy or correction for images. Where it has several, those within 0.1 eV of that one were tested too, and some lower ones, as where its prefactor is large. Its rate adds the waiting time over any of them that lengthens the wait by a quarter or more in some method. An untested one may still be the slowest. A rate is along that one way, and counts no time in any minimum but the start. A hop's end may fall further. A single hop may be undone, so these aren't the activation energies of diffusion. Climbing-image nudged elastic bands (NEBs) ran towards the likeliest neighbouring minima. A saddle was sought at each hump, and any that converged was relaxed down both sides, until saddles, or NEBs with no hump, joined the two ends, or a few rounds had run. The lowest hops found are given, with each sort of end in turn. Rates are from harmonic transition-state theory with quantum modes and no thermal expansion, times Skodje and Truhlar's tunnelling factor for a parabolic barrier. A prefactor is one saddle's rate divided by exp(−barrier/kT), so it includes the zero-point energy, which the barrier leaves out. Every method's rate has r²SCAN's prefactor, in which any other mode within 15 cm⁻¹ of zero counts as 15. The modes are the whole cell's, at the lower cutoff. Structures and charges are r²SCAN's. In, Ga and Zn count as bonded to O within 2.65, 2.35 and 2.5 Å, and to H within 2.45, 2.2 and 2.25. A bond to O is broken or made if it passes that by 0.15 Å on both sides. Coordinates are in Å from the O, the vacant site, the H or the middle of two H.", "film's_making": "The film is modelled by 8 cubic, periodic and stoichiometric cells of 174 atoms, with no surface and no hydrogen of their own. A learned potential cooled each from a melt, at 10 K/ps from 1,900 to 700 K, at no pressure. r²SCAN relaxed the cells to zero pressure, though a cube keeps a shear stress of about 1 GPa, and aged them: it put a vacancy (neutral, and +2) or a proton at each O, or a hydride beside each metal atom, relaxed, undid that and relaxed again, and kept any form that was over 0.04 eV lower with no O–O or metal–metal bond. A wider search can still find lower ones. A sputtered or ALD film isn't made so, and its structure may differ.", "known_errors": "At 34 sites r²SCAN's search was repeated with twice the effort and another seed. Of their 50 lowest barriers, 37 stayed within 0.05 eV. The rest moved by a median of 24%, and three several-fold, mostly as the defect began in another form. At the full cutoff and with opposite finite differences, 12 hops' r²SCAN prefactors moved by 0.08 of a decade (root mean square; 20%), but the harmonic approximation itself wasn't tested. Converged again in cells eight times as large, in r²SCAN at the lower cutoff, 61 barriers moved by 0.10 eV (root mean square; 12% of their mean), and most where the defect rearranges the film widely. Nine more had saddles whose filled level lay over r²SCAN's conduction edge or within 0.3 eV of it, and at least four of those ionised. Even with their electrons kept at the defect, the nine fell by 25% on average (17% in HSE06 at those structures), and two by over 75%. At the same structures, 31 r²SCAN barriers differed in VASP by 0.05 eV (root mean square; 6%). Against the RPA at the same structures, 36 barriers of defects with H were on average 12% lower in r²SCAN, and 7 to 8% in HSE06 and DD-PBE0, while HISS's scattered by 12%. For 24 of bare vacancies, the root mean square difference was 5% in HSE06 and DD-PBE0, 10% in r²SCAN and 14% in HISS. ", "lab_check": "We found no measurement of single hops in a film, or of H⁻'s, so only H⁺'s long-range diffusion was tested. For H⁺ in crystalline In₂O₃, HSE06's diffusivity at 450 °C was 6 times the measured one, within our bar of 30 times, but its activation energy was 44% (0.21 eV) too high, which misses our bar of 25%. In amorphous InGaZnO₄, HSE06's diffusivity (a geometric mean of eight cells) was off from four measured ones by a factor of 12 (from the logarithms' root mean square), within the bar of 30, being about 12 times too low at 100 °C and 19 times too high at 400. Its activation energy was 54% (0.44 eV) over the slope through those four, which misses the bar of 25%, and the other methods' were 46 to 68% over. The search was widened after the first comparison, in which HSE06 had a factor of 14 and 61%. The four are from one study, by way of a later paper's figure, of films rich in H whose ratio we took to be 1:1:1, and don't lie on one line: deuterium's slope up to 200 °C is 0.89 eV, and H's from 300 °C is 1.29. In crystalline ZnO, where we set no bar as measured slopes disagree, HSE06's diffusivity at 300 °C was about 85 times two measured ones, which traps may lower. Models of films' anneals and transistors' drift that were built on like calculations have missed their tests against measurements.", "cell": {"atoms": "In24 Ga36 Zn12 O102", "side_Å": 12.98, "film's_density_g/cm³": 5.81}, "site": "cell 7, site 160, an O that was chosen at random, apart from its cell's others", "charges": [{"charge": "+1", "start": {"hydrogen_is": "a hydroxyl", "hydrogen": [{"nearest_O_Å": 1.005, "next_O_Å": 1.63, "between_those_O_Å": 2.64, "nearest_O's_metals": "In at 2.19 Å (6 O), In at 2.20 Å (6 O), In at 2.32 Å (5 O)", "Bader_charge_e": 0.62}]}, "search": "14 relaxations at neighbouring places, 30 NEBs and 35 saddles", "hops": [{"hop": "the proton moves to another O", "saddles_on_the_way": 2, "at_the_highest": "a rearrangement on the way", "H_moves_Å": [0.16], "film's_change": {"furthest_move": "O by 1.34 Å", "move_over_0.5_Å": "10 O, 3 Ga and 1 Zn", "bonds_broken": "2 In–O, 3 Ga–O and 2 Zn–O", "bonds_made": "4 In–O, 2 Ga–O and 2 Zn–O"}, "saddle": {"its_unstable_mode_moves_most": "O", "hydrogen": [{"nearest_O_Å": 1.011, "next_O_Å": 1.67, "between_those_O_Å": 2.68, "nearest_O's_metals": "Ga at 1.96 Å (4 O), In at 2.26 Å (5 O), Zn at 2.28 Å (4 O)", "Bader_charge_e": 0.61}], "moving_O's_metals": "In at 2.10 Å (6 O), In at 2.13 Å (6 O), In at 2.16 Å (5 O)", "atoms_within_3.5_Å_of_the_moving_O_xyz": "O 0.00 0.00 0.00; H 1.04 0.14 -1.30; In 1.45 -0.09 1.51; In -1.58 1.06 -0.95; In -0.52 -2.08 -0.30; O -1.53 -0.97 -1.82; O 1.60 0.13 -2.14; O 1.24 -2.20 0.95; O -0.43 2.83 0.12; O -0.56 0.34 2.92; O 1.48 2.00 1.82; O -3.12 0.69 0.57; O -0.61 2.18 -2.57; O 0.53 -2.75 -1.98; In -0.54 2.49 2.30; In -2.45 -0.40 2.38; Ga 1.41 3.11 0.35; Ga 0.66 -1.27 -3.14", "imaginary_wavenumber_cm⁻¹": 84}, "end": {"hydrogen_is": "a hydroxyl", "hydrogen": [{"nearest_O_Å": 0.97, "next_O_Å": 2.29, "between_those_O_Å": 3.21, "nearest_O's_metals": "Ga at 2.03 Å (5 O), Zn at 2.24 Å (4 O), In at 2.33 Å (6 O)", "Bader_charge_e": 0.55}]}, "end_over_the_start_eV": {"r²SCAN": 0.28, "HSE06": 0.47, "DD-PBE0": 0.51, "HISS": 0.68}, "barrier_eV": {"r²SCAN": 0.62, "HSE06": 0.69, "DD-PBE0": 0.71, "HISS": 0.79}, "barrier's_range_across_methods": {"eV": 0.17, "percent_of_their_mean": 24}, "zero-point_change_eV": -0.01, "rates": {"100 °C": {"prefactor_THz": 11.0, "log10_of_the_rate_per_second": {"r²SCAN": 4.6, "HSE06": 3.7, "DD-PBE0": 3.4, "HISS": 2.3}, "range_in_decades": 2.3, "H's_rate_over_D's": 1.0}, "250 °C": {"prefactor_THz": 11.0, "log10_of_the_rate_per_second": {"r²SCAN": 7.0, "HSE06": 6.4, "DD-PBE0": 6.2, "HISS": 5.4}, "range_in_decades": 1.6, "H's_rate_over_D's": 1.0}, "400 °C": {"prefactor_THz": 11.0, "log10_of_the_rate_per_second": {"r²SCAN": 8.4, "HSE06": 7.9, "DD-PBE0": 7.7, "HISS": 7.1}, "range_in_decades": 1.3, "H's_rate_over_D's": 1.0}}}, {"hop": "the proton moves to another O", "saddles_on_the_way": 2, "at_the_highest": "H turns on its O", "H_moves_Å": [2.45], "film's_change": {"furthest_move": "O by 1.49 Å", "move_over_0.5_Å": "8 O, 3 In, 2 Ga and 1 Zn", "bonds_broken": "3 In–O, 2 Ga–O and 2 Zn–O", "bonds_made": "4 In–O, 3 Ga–O and 2 Zn–O"}, "saddle": {"its_unstable_mode_moves_most": "H", "hydrogen": [{"nearest_O_Å": 0.975, "next_O_Å": 2.02, "between_those_O_Å": 2.72, "nearest_O's_metals": "In at 2.27 Å (6 O), In at 2.29 Å (6 O), In at 2.41 Å (5 O)", "Bader_charge_e": 0.58}], "atoms_within_3.5_Å_of_the_moving_H_xyz": "H 0.00 0.00 0.00; O -0.42 -0.79 0.38; O -0.40 1.92 0.50; In -2.21 -0.11 -0.86; In 1.29 -1.10 1.84; O -0.79 1.04 -2.19; Ga 1.44 2.16 0.72; O 1.39 0.96 2.15; O 1.72 -0.91 -2.05; O 2.20 1.73 -0.89; In -0.65 1.51 2.57; In 1.29 1.07 -2.67; Zn -1.19 2.74 -1.09; In -0.76 -3.15 -0.02; O -2.21 -2.19 -1.07; O -0.71 -0.66 3.23; O 0.96 -3.10 1.21", "imaginary_wavenumber_cm⁻¹": 428}, "end": {"hydrogen_is": "a hydroxyl", "hydrogen": [{"nearest_O_Å": 0.979, "next_O_Å": 1.92, "between_those_O_Å": 2.83, "nearest_O's_metals": "Zn at 2.07 Å (5 O), Ga at 2.11 Å (5 O), In at 2.27 Å (5 O)", "Bader_charge_e": 0.57}]}, "end_over_the_start_eV": {"r²SCAN": 0.23, "HSE06": 0.27, "DD-PBE0": 0.26, "HISS": 0.28}, "barrier_eV": {"r²SCAN": 0.81, "HSE06": 0.84, "DD-PBE0": 0.84, "HISS": 0.86}, "barrier's_range_across_methods": {"eV": 0.05, "percent_of_their_mean": 6}, "zero-point_change_eV": -0.03, "rates": {"100 °C": {"prefactor_THz": 32.0, "log10_of_the_rate_per_second": {"r²SCAN": 2.5, "HSE06": 2.2, "DD-PBE0": 2.1, "HISS": 1.8}, "range_in_decades": 0.7, "H's_rate_over_D's": 1.3}, "250 °C": {"prefactor_THz": 32.0, "log10_of_the_rate_per_second": {"r²SCAN": 5.7, "HSE06": 5.4, "DD-PBE0": 5.4, "HISS": 5.2}, "range_in_decades": 0.5, "H's_rate_over_D's": 1.3}, "400 °C": {"prefactor_THz": 34.0, "log10_of_the_rate_per_second": {"r²SCAN": 7.4, "HSE06": 7.2, "DD-PBE0": 7.2, "HISS": 7.1}, "range_in_decades": 0.4, "H's_rate_over_D's": 1.3}}}, {"hop": "the proton moves to another O", "saddles_on_the_way": 4, "at_the_highest": "a rearrangement on the way", "H_moves_Å": [4.4], "film's_change": {"furthest_move": "O by 1.58 Å", "move_over_0.5_Å": "8 O, 1 Zn and 3 Ga", "bonds_broken": "3 In–O, 3 Ga–O and 3 Zn–O", "bonds_made": "1 In–O, 2 Ga–O and 2 Zn–O"}, "saddle": {"its_unstable_mode_moves_most": "H", "hydrogen": [{"nearest_O_Å": 0.995, "next_O_Å": 1.66, "between_those_O_Å": 2.61, "nearest_O's_metals": "In at 2.19 Å (5 O), In at 2.37 Å (7 O), In at 2.39 Å (6 O)", "Bader_charge_e": 0.57}], "atoms_within_3.5_Å_of_the_moving_H_xyz": "H 0.00 0.00 0.00; O 0.95 -0.23 -0.17; O -1.52 0.58 -0.33; In -0.02 1.05 -1.91; In -0.66 -0.64 2.04; O -1.58 -1.87 0.65; In 1.09 -2.26 -0.99; O 1.13 0.37 2.47; O 0.46 -1.04 -2.67; O 1.27 2.68 -0.60; In 1.14 2.43 1.61; In 3.10 -0.17 0.88; In -3.21 -0.99 -0.31; In -2.18 2.57 -0.01", "imaginary_wavenumber_cm⁻¹": 94}, "end": {"hydrogen_is": "a hydroxyl", "hydrogen": [{"nearest_O_Å": 0.975, "next_O_Å": 1.72, "between_those_O_Å": 2.64, "nearest_O's_metals": "In at 2.18 Å (6 O), In at 2.21 Å (5 O)", "Bader_charge_e": 0.58}]}, "end_over_the_start_eV": {"r²SCAN": 0.75, "HSE06": 0.85, "DD-PBE0": 0.88, "HISS": 0.99}, "barrier_eV": {"r²SCAN": 1.28, "HSE06": 1.43, "DD-PBE0": 1.47, "HISS": 1.65}, "barrier's_range_across_methods": {"eV": 0.37, "percent_of_their_mean": 25}, "zero-point_change_eV": -0.06, "rates": {"100 °C": {"prefactor_THz": 45.0, "log10_of_the_rate_per_second": {"r²SCAN": -3.6, "HSE06": -5.6, "DD-PBE0": -6.2, "HISS": -8.6}, "range_in_decades": 5.0, "H's_rate_over_D's": 1.0}, "250 °C": {"prefactor_THz": 38.0, "log10_of_the_rate_per_second": {"r²SCAN": 1.2, "HSE06": -0.2, "DD-PBE0": -0.6, "HISS": -2.3}, "range_in_decades": 3.5, "H's_rate_over_D's": 1.0}, "400 °C": {"prefactor_THz": 35.0, "log10_of_the_rate_per_second": {"r²SCAN": 4.0, "HSE06": 2.8, "DD-PBE0": 2.5, "HISS": 1.2}, "range_in_decades": 2.7, "H's_rate_over_D's": 1.0}}}], "notes": ["At the start, relaxing in HSE06 led to another structure, with a move of 0.6 Å, so that has no value."]}, {"charge": "−1", "start": {"hydrogen_is": "H on metal", "hydrogen": [{"nearest_O_Å": 2.47, "its_metals": "In at 1.79 Å (4 O), In at 2.06 Å (5 O)", "Bader_charge_e": -0.46}]}, "search": "41 relaxations at neighbouring places, 14 NEBs and 22 saddles", "ionising": "It can give electrons to the conduction band, as it becomes a hydroxyl. In r²SCAN the lowest such way found has its top 1.36 eV over the start. That is only an upper bound, and has no rate, since the band lies well over its true edge at this k-point.", "hops": [{"hop": "from H on metal to a hydroxyl", "saddles_on_the_way": 2, "H_moves_Å": [2.13], "film's_change": {"furthest_move": "O by 1.03 Å", "move_over_0.5_Å": "9 O, 2 Ga and 1 Zn", "bonds_broken": "3 Ga–O and 3 Zn–O", "bonds_made": "2 In–O, 2 Ga–O and 2 Zn–O"}, "saddle": {"its_unstable_mode_moves_most": "H", "hydrogen": [{"nearest_O_Å": 1.401, "next_O_Å": 2.53, "between_those_O_Å": 2.85, "nearest_O's_metals": "Zn at 2.02 Å (4 O), In at 2.13 Å (5 O), In at 2.18 Å (6 O)", "its_metals": "In at 1.99 Å (4 O), In at 2.15 Å (5 O)", "Bader_charge_e": 0.01}], "atoms_within_3.5_Å_of_the_moving_H_xyz": "H 0.00 0.00 0.00; O -1.00 -0.90 0.40; In 1.56 0.99 -0.73; In 0.24 -1.87 -1.02; O -0.21 1.12 2.26; O -0.16 2.46 -1.13; O 2.05 -1.90 0.00; In -1.23 2.43 0.81; Zn -2.85 -0.32 -0.14; O -0.94 -0.63 -2.69; In -1.26 -0.73 2.56; O -2.62 1.55 -0.53; Ga 1.62 0.92 2.47; O 2.29 1.90 1.08; In -1.50 1.43 -2.42; O 1.73 -1.53 -2.59", "imaginary_wavenumber_cm⁻¹": 1221}, "end": {"hydrogen_is": "a hydroxyl", "hydrogen": [{"nearest_O_Å": 0.986, "next_O_Å": 1.77, "between_those_O_Å": 2.6, "nearest_O's_metals": "Zn at 2.12 Å (4 O), In at 2.20 Å (5 O), In at 2.27 Å (6 O)", "Bader_charge_e": 0.57}], "trapped_electrons": {"of_the_highest_filled_level": "In with 4 O has 23% (and gains 0.73 e), In with 5 O has 8% (and gains 0.23 e)", "closest_of_those_metals": "In–In at 2.91 Å, against 3.36 in the perfect film"}}, "end_over_the_start_eV": {"r²SCAN": 0.18, "HSE06": 0.1, "DD-PBE0": 0.13, "HISS": 0.27}, "barrier_eV": {"r²SCAN": 1.04, "HSE06": 1.1, "DD-PBE0": 1.15, "HISS": 1.39}, "barrier's_range_across_methods": {"eV": 0.35, "percent_of_their_mean": 30}, "zero-point_change_eV": -0.08, "rates": {"100 °C": {"prefactor_THz": 1000.0, "log10_of_the_rate_per_second": {"HSE06": 0.2, "DD-PBE0": -0.5, "HISS": -3.7}, "range_in_decades": 3.9, "H's_rate_over_D's": 3.7}, "250 °C": {"prefactor_THz": 350.0, "log10_of_the_rate_per_second": {"HSE06": 4.0, "DD-PBE0": 3.5, "HISS": 1.2}, "range_in_decades": 2.8, "H's_rate_over_D's": 2.2}, "400 °C": {"prefactor_THz": 230.0, "log10_of_the_rate_per_second": {"HSE06": 6.1, "DD-PBE0": 5.8, "HISS": 4.0}, "range_in_decades": 2.2, "H's_rate_over_D's": 1.8}}, "notes": ["At the saddle, in r²SCAN, the highest filled level lies over the conduction edge or within 0.3 eV of it, so in a larger cell the band may take its electrons.", "At the end, in r²SCAN, the highest filled level lies over the conduction edge or within 0.3 eV of it, so in a larger cell the band may take its electrons."]}, {"hop": "H moves among the metals", "saddles_on_the_way": 2, "H_moves_Å": [3.8], "film's_change": {"furthest_move": "O by 1.90 Å", "move_over_0.5_Å": "7 O", "bonds_broken": "3 In–O, 1 Ga–O and 1 Zn–O", "bonds_made": "4 In–O and 2 Ga–O"}, "saddle": {"its_unstable_mode_moves_most": "H", "hydrogen": [{"nearest_O_Å": 2.209, "its_metals": "Zn at 1.89 Å (4 O), In at 1.91 Å (5 O), In at 2.25 Å (5 O), In at 2.27 Å (5 O)", "Bader_charge_e": -0.47}], "atoms_within_3.5_Å_of_the_moving_H_xyz": "H 0.00 0.00 0.00; Zn -1.37 0.41 1.23; In 1.57 -0.85 0.66; O 0.51 0.40 2.11; O 0.34 0.12 -2.19; In -0.05 1.93 -1.15; In -1.03 -1.42 -1.45; O -2.45 -0.41 -0.16; O 0.73 -2.33 -0.69; O -1.18 2.32 0.75; O 1.41 2.66 0.25; O 3.09 -0.65 -1.06", "imaginary_wavenumber_cm⁻¹": 73}, "end": {"hydrogen_is": "H on metal", "hydrogen": [{"nearest_O_Å": 2.393, "its_metals": "In at 1.97 Å (6 O), In at 2.00 Å (5 O), Zn at 2.01 Å (4 O)", "Bader_charge_e": -0.46}]}, "end_over_the_start_eV": {"r²SCAN": 0.75, "HSE06": 0.85, "DD-PBE0": 0.9, "HISS": 1.17}, "barrier_eV": {"r²SCAN": 1.47, "HSE06": 1.56, "DD-PBE0": 1.62, "HISS": 1.9}, "barrier's_range_across_methods": {"eV": 0.43, "percent_of_their_mean": 26}, "zero-point_change_eV": -0.06, "rates": {"100 °C": {"prefactor_THz": 41.0, "log10_of_the_rate_per_second": {"r²SCAN": -6.3, "HSE06": -7.5, "DD-PBE0": -8.2, "HISS": -12.0}, "range_in_decades": 5.8, "H's_rate_over_D's": 1.1}, "250 °C": {"prefactor_THz": 30.0, "log10_of_the_rate_per_second": {"r²SCAN": -0.7, "HSE06": -1.5, "DD-PBE0": -2.1, "HISS": -4.8}, "range_in_decades": 4.1, "H's_rate_over_D's": 1.1}, "400 °C": {"prefactor_THz": 26.0, "log10_of_the_rate_per_second": {"r²SCAN": 2.4, "HSE06": 1.7, "DD-PBE0": 1.3, "HISS": -0.8}, "range_in_decades": 3.2, "H's_rate_over_D's": 1.1}}}], "notes": ["At the start, relaxing in HSE06 led to another structure, with a move of 0.5 Å, so that has no value."]}], "note_on_the_runs": "A run of rough relaxations has up to four, with the time of all and the steps of the longest.", "run_times": ["rough r²SCAN relaxations of a search, in our DFT code, 15 runs (175 atoms): 239 to 1,204 s each on 4 vCPUs (AMD EPYC, Intel Xeon).", "rough r²SCAN bands, with their saddles and descents, in our DFT code, 44 runs (175 atoms): 131 to 2,540 s each on 8 vCPUs (AMD EPYC, Intel Xeon).", "r²SCAN saddle search and single point, in our DFT code, 6 runs (175 atoms): 219 to 429 s each on 8 vCPUs (AMD EPYC, Intel Xeon).", "single points in HSE06, DD-PBE0, HISS, with the search for lower states, in our DFT code, 10 runs (175 atoms): 43 to 57 s each on one H100.", "HSE06 saddle search and single point, in our DFT code, 5 runs (175 atoms): 32 to 42 s each on one H100.", "r²SCAN relaxation and single point, in our DFT code, 5 runs (175 atoms): 193 to 410 s each on 8 vCPUs (AMD EPYC).", "HSE06 relaxation and single point, in our DFT code, 5 runs (175 atoms): 25 to 41 s each on one H100.", "the whole cell's rough r²SCAN force constants, by finite differences, in our DFT code, 8 runs (175 atoms): 190 to 237 s each on one H100.", "single points in r²SCAN, HSE06, DD-PBE0, HISS, with the search for lower states, in our DFT code, 2 runs (175 atoms): 47 to 57 s each on one H100."]}